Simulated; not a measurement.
{"formula": "Al2O3", "space_group": "R-3c", "property": "point defect", "of": {"defect": "Zr on Al's site"}, "method": {"name": "HSE06 supercell at one k-point, with the atoms relaxed from where r²SCAN left them after a search in PBEsol, and corrected for its size, with r²SCAN's changes of energy in a larger supercell of 190 atoms", "program": "VASP 6.6.1, with our DFT code for the band gap and the permittivities, and pydefect 0.10.1 for the correction", "known_error": "Twenty donors' levels were 0.13 eV from measured ones on average, but the eight deeper than 0.1 eV were 0.3 off and the worst 1.2; those tests had no larger supercell and no relaxation in the hybrid. This method failed a later check on impurities of many sorts, though it would have passed without the cases in Ge. It missed 11 of 52 measured levels, and we allowed at most a fifth. With each missed one put at a band edge, it was off by 17% of the gap on average, and a guess of mid-gap by 24%. That leaves out 54 more, which it hadn't settled or hadn't been run for. Of the 33 in hosts other than Ge it missed 2, and was off by 9%, against that guess's 24%."}, "notes": ["Charges from +1 to −3 were calculated, in a supercell of 80 atoms whose images lie 9.5 Å apart. There, at one mean-value k-point, away from Γ, VASP relaxed 25 defect structures with PBEsol, and then, with r²SCAN, the best at each charge that the defect held. A relaxation stops, often at its first step in the second functional, once it is predicted to gain under 4 meV more in the first or 8 meV in the second, and that gain is counted. One that runs out of steps may have up to 50 meV left. The size correction (after Kumagai and Oba) uses a static permittivity of 9.3 to 11.3 by axis.", "Each charge's spin was chosen at a k-point that splits degenerate levels, and in PBEsol unless another came close there, so a higher one may be the true one. Only the nearest neighbours are listed, so longer bonds may be left out.", "The remaining notes are on the crystal's structure and ground state.", "The gap in r²SCAN is typically 20 to 30% too narrow, by our tests."], "caution": "Some of these results are doubtful; see the notes after them.", "structure": {"cell": {"a": 4.759, "c": 12.995}, "sites": [["Al", "12c", 0, 0, 0.1481], ["O", "18e", 0.3064, 0, 0.25]], "relaxed_in": "r²SCAN", "starting_structure": "a measured one from the Crystallography Open Database"}, "values": {"host_band_gap_eV": 8.09, "stable_charges": [1, 0, -1, -2], "transition_levels": [{"charges": "+1/0", "above_valence_band_eV": 6.14, "below_conduction_band_eV": 1.96}, {"charges": "0/-1", "above_valence_band_eV": 7.37, "below_conduction_band_eV": 0.73}, {"charges": "-1/-2", "above_valence_band_eV": 8.04, "below_conduction_band_eV": 0.05}], "capture_of_a_carrier": {"charge_before": 0, "captures": "hole", "zero_phonon_line_eV": 6.14, "relaxation_energy_eV": 1.13, "mean_phonon_energy_meV": 93, "huang_rhys_factor": 12.2, "classical_barrier_to_nonradiative_capture_eV": 5.53, "emission_peak_if_radiative_eV": 5.0, "emission_width_at_300_K_eV": 0.79}}, "ground_state": {"method": "r²SCAN", "program": "our DFT code", "energy_above_hull_meV_per_atom": 0, "magnetic_order": "none"}, "notes_on_the_results": {"notes": ["VASP then relaxed the perfect cell and five of the defect's structures in HSE06, on the same lattice. The perfect cell's atoms hardly moved. The valence-band top is the perfect cell's highest level, moved by r²SCAN's step from its k-point to the true top, and the gap of 8.1 eV is HSE06's by our DFT code.", "With r²SCAN, VASP also relaxed the states that are stable or nearly so in a larger supercell, of 190 atoms whose images lie 12.7 Å apart, and corrected them likewise. That changed their energies by −0.01 eV at +1, −0.06 eV at 0, −0.22 eV at −1 and −0.01 eV at −2. HSE06 wasn't run in that cell, and its energies at those charges are given the same changes. A still larger cell might move a level by up to as much again, either way.", "As the Fermi level rises through the gap, the defect's charge goes from +1 to 0, then −1, then −2. (+1/0) lies 6.14 eV above the valence-band top and 1.96 eV below the conduction-band bottom. (0/−1) lies 7.37 eV above the valence-band top and 0.73 eV below the conduction-band bottom. (−1/−2) lies 8.04 eV above the valence-band top and 0.05 eV below the conduction-band bottom.", "Counting from the valence-band top, the study from r²SCAN's energies, in the same gap, has (+1/0) at 6.27 eV; (0/−1) at 7.46 eV.", "At a charge of +1, it has 6 O at 1.97 to 2.13 Å, where Al had 6 O at 1.86 to 1.97 Å. At a charge of 0, with one unpaired electron and 90% of the atoms' spin on one Zr, it has 6 O at 1.99 to 2.19 Å, where Al had 6 O at 1.86 to 1.97 Å. At a charge of −1, with two unpaired electrons and 91% of the atoms' spin on one Zr, it has 6 O at 2.09 to 2.23 Å, where Al had 6 O at 1.86 to 1.97 Å. At a charge of −2, with one unpaired electron and 84% of the atoms' spin on one Zr, it has 6 O at 2.06 to 2.25 Å, where Al had 6 O at 1.86 to 1.97 Å, and one Al atom has moved 1.0 Å towards the defect's site.", "The defect's own relaxation in HSE06 gained 0.00 eV at +1, 0.02 eV at 0, 0.01 eV at −1, 0.02 eV at −2 and 0.02 eV at −3.", "At a charge of 0 the defect can capture a hole from the valence-band top, which frees 6.14 eV. The atoms then move, by 1.0 amu^½ Å in mass-weighted distance, and give 1.13 eV to phonons, so the emission peaks at 5.00 eV. Of that relaxation, 0.49 eV is the correction for the cell's size, mostly for the ions' polarisation beyond it. The motion and its forces are only those within the cell. By the forces that set off that motion, the phonons' mean energy is 93 meV, and so the Huang–Rhys factor is 12. That makes the band 0.76 eV wide at half its height in the cold, and 0.79 eV at 300 K. The two states' parabolas cross 5.5 eV up, which is the classical barrier to capture without light. Any error in HSE06's gap passes into these energies. Stiff modes rule the phonons' mean energy, so the Huang–Rhys factor is a lower bound. This isn't the light of a transition within Zr's own d or f shells, which wasn't calculated. In our one test, HSE06 put the emission of C in GaN 0.6 eV too low.", "Where Zr has a partly filled d or f shell, its levels are less sure, since its starting structures and spins come from semilocal functionals, and a hybrid too can misplace such a shell. That near the conduction-band bottom, and at so high a charge, (−1/−2) may not lie in the gap at all, given the error of the correction for the cell's size.", "HSE06 often makes so wide a gap too narrow, by a few tenths of an eV or, in the widest, by over 2 eV, so levels may lie further from one edge or both than is given, and one just inside the true gap may be missed.", "The functionals r²SCAN, HSE06 and DD-RSH-CAM agree that this defect can turn positive (a donor level) or negative (an acceptor level), but not on its charges: in r²SCAN it is stable at a charge of +1, 0 and −1; in HSE06 at +1, 0, −1 and −2; in DD-RSH-CAM at +1, 0, −1, −2 and −3. A level counts here however deep it is, and needn't dope the crystal. Of the levels that can be compared, (0/−1) differs most: r²SCAN, HSE06 and DD-RSH-CAM put it 92%, 91% and 87% of the way up their gaps, and differ by 5% of the gap. These results aren't independent: each hybrid starts from r²SCAN's structures and spins and tries no other charge, and r²SCAN takes HSE06's band edges.", "Across a series of dopants on Al's site in this crystal, r²SCAN, HSE06 and DD-RSH-CAM agree on the trend of the levels that all three give as values. Among 5 dopants, 13 pairs of those levels have the same charges and lie at least 5% of the gap apart in some functional, and all three put 13 of these pairs in the same order. That leaves out any level that one of them doesn't settle, on which they may agree less. On whether a dopant can turn positive, negative, both or neither anywhere in the gap, they agree for 6 of the 6 whose stable charges all three give."]}, "run_times": {"this_property": ["Our DFT code, r²SCAN single point (10 atoms, 100 k-points): 6 s on 4 vCPUs (Intel Xeon).", "Our DFT code, HSE06 single point with band energies (10 atoms, 4×4×4 k-mesh, bands at 1 k-point): 9 s on 16 vCPUs (AMD EPYC).", "Our DFT code, r²SCAN single point with band energies (10 atoms, 6×6×6 k-mesh, bands at 4 k-points): 5 s on 4 vCPUs (Intel Xeon).", "Our DFT code, r²SCAN DFPT Γ-point phonons, permittivity and Born charges with their ground state (10 atoms, 100 k-points, further k-points of its own for the field's response): 9 s on 16 vCPUs (AMD EPYC).", "pydefect, finite-size charge corrections, 36 runs: 2 to 4 s each on 4 vCPUs, summing to 94 s.", "Its runs, timed or not, include those on the perfect crystal, and the semilocal search for the defect's structures."]}}